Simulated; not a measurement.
{"formula": "RbLiNpO3", "space_group": "Cmcm", "property": "effective masses", "method": {"name": "r²SCAN without spin–orbit coupling or phonons, as the bare bands' conductivity masses, averaged over each edge's carriers at 300 K", "program": "The DFT code and BoltzTraP2 26.3.1"}, "notes": ["A carrier's mass is the harmonic mean over directions.", "The distance to the next band is the least at one k-point, among the states within 0.1 eV of the edge.", "A density-of-states mass is that of one band with both spins which would hold as many carriers.", "The moments are held in their order, which a real crystal may have lost at 300 K. Another order, even of nearly the same energy, can halve or double a heavy mass.", "Values are capped at 50 mₑ. A heavier mass is only rough, and the interpolation's noise can make it far too light.", "In reality an actinide's 5f bands are much changed by spin–orbit coupling and by correlation, which are left out, so the figures for any edge that is made of them are only a rough guide.", "Coordinates of k are in the reciprocal axes of the conventional cell.", "The remaining notes are on the crystal's structure and ground state.", "A partly filled 5f shell has several states in r²SCAN, and a calculation can end in one that is up to 0.1 eV per atom above the lowest, with another gap and another ranking of the magnetic orders.", "The ground state's moments on neptunium are the spins alone, without the orbital moments that spin–orbit coupling brings. The real moments on neptunium, and their order, may be quite different, or they may vanish.", "r²SCAN puts the filled 5f levels of neptunium too high and the empty ones too low, so the real gap may be much wider than r²SCAN's, as it was by 1.5 to 2 eV in our tests of three dioxides.", "With spin–orbit coupling a gap in r²SCAN is usually too narrow, so it needn't be nearer the real one than the gap without.", "r²SCAN can choose the wrong magnetic order, or give one to a crystal that really has none."], "caution": "Some of these results are doubtful; see the notes after them.", "values": {"electron_mass_mₑ": 4.0, "electron_masses_by_direction_mₑ": {"along c": 2.5, "along a": 2.9, "along b": "over 50"}, "electron_density_of_states_mass_mₑ": 4.5, "effective_density_of_conduction_states_at_300_K_per_cm3": 2.4e+20, "conduction_bottom_at": "near k = (0.37, 0, 0)", "distance_to_the_next_conduction_band_of_its_spin_eV": 0.05, "distance_to_the_conduction_bottom_of_the_other_spin_eV": 0.87, "hole_mass_mₑ": 13, "hole_masses_by_direction_mₑ": {"along c": 8.4, "along a": 9.8, "along b": "over 50"}, "hole_density_of_states_mass_mₑ": 12, "effective_density_of_valence_states_at_300_K_per_cm3": 1e+21, "valence_top_at": "zone-boundary point k = (0, 1, 0)", "distance_to_the_next_valence_band_of_its_spin_eV": 0.0, "distance_to_the_valence_top_of_the_other_spin_eV": 2.38}, "structure": {"cell": {"a": 3.538, "b": 12.301, "c": 8.974}, "sites": [["Rb", "4c", 0, 0.2663, 0.25], ["Li", "4c", 0, 0.5444, 0.25], ["Np", "4a", 0, 0, 0], ["O", "4c", 0, 0.966, 0.25], ["O", "8f", 0, 0.3943, 0.5559]], "relaxed_in": "r²SCAN", "starting_structure": "a calculated one from the Alexandria database"}, "ground_state": {"method": "r²SCAN", "program": "dft", "energy_above_hull_meV_per_atom": 0, "magnetic_order": "ferromagnetic", "kind_of_order_is_decided_in_this_method": false}, "notes_on_the_results": {"notes": ["Electrons, whose edge lies at a point near k = (0.37, 0, 0): 2.51 mₑ along c, 2.91 along a and 60 along b, with a harmonic mean of 3.96. Their density-of-states mass, that of one band with both spins which would hold as many carriers as all their valleys do, is 4.52 mₑ. At the edge's own wavevector, the next band of its spin lies 0.19 eV higher. Among the states within 0.1 eV of the edge, that vertical distance falls to about 0.05 eV. The other spin's edge lies about 0.87 eV higher.", "Holes, whose edge lies at the zone-boundary point k = (0, 1, 0): 8.39 mₑ along c, 9.79 along a and 620 along b, with a harmonic mean of 13.5. Their density-of-states mass, that of one band with both spins which would hold as many carriers as all their valleys do, is 11.9 mₑ. At the edge's own wavevector, the next band of its spin lies 0.04 eV lower. Among the states within 0.1 eV of the edge, that vertical distance falls to zero. The other spin's edge lies about 2.38 eV lower.", "HSE06 puts the conduction bottom at zone-boundary point k = (0.5, 0.5, 0), so the electrons' masses may differ from these.", "HSE06 puts the valence top at zone-boundary point k = (0.5, 0.5, 0), so the holes' masses may differ from these.", "The gap of these bands, 1.11 eV, is well under HSE06's, 2.92, so their edges may be other states than the real ones, or have other shapes.", "The remaining notes are on the crystal's structure and ground state.", "The magnetic order is undecided, since the lowest states are too close to rank with confidence."], "on_the_method": {"known_error": "We have no test on magnets or on bands as narrow as its electrons' and holes', whose masses depend strongly on the functional, and whose real carriers often hop as small polarons."}}, "run_times": {"this_property": ["r²SCAN single point with band energies, 6 runs (12 atoms, 320 k-points, spin-polarised): from 30 s (bands at 2 k-points) to 80 s (bands at 320 k-points) on 16 vCPUs (Intel Xeon), summing to 5.3 min.", "BoltzTraP2, band interpolation and Boltzmann transport (12 atoms, 10 bands, 509 irreducible k-points): 8 s on 4 vCPUs (AMD EPYC).", "Together these used 86 vCPU-minutes."]}}